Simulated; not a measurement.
{"formula": "ScCoGa", "space_group": "C2/m", "property": "orbital make-up of the electronic states", "method": {"name": "r²SCAN, with Löwdin's projections of the states", "program": "our DFT code", "known_error": "In our tests on 61 crystals, our DFT code and VASP agreed within 0.05 eV on a centre and 1 point on a share nine times in ten, but another choice of orbitals often changes a share by 10 to 60% of itself, and typically moves a centre by 0.1 eV, or by 0.3 for an early metal's d and 0.7 for a metal's p."}, "notes": ["Our DFT code projects the states on free atoms' orbitals, made orthogonal by Löwdin's method, and our own script averages over energy, so counts and shares are approximate.", "A shell's centre is the mean energy of the middle 80% of its filled states, over all its element's atoms, and its marks are the means around their 10% and 90% points. Its count includes its share of the bonds, so a formally empty shell has one too.", "Energies are from the Fermi level, and states are counted down to −12 eV, or −17 for Sc 3d, Ga 4s and Ga 4p. A shell may have gaps between its marks, so its centre is a mean and needn't be a level. Weight in a distant band can pull a mark far out, and the centre too.", "Densities of states are of both spins, and are converged to about 5%, except beside narrow peaks and in dips. Those at the Fermi level are averaged over about 0.1 eV, so beside a steep edge they take in its tail.", "The rest of the states lies in shells that aren't named, such as most elements' outer s, or in no orbital, as between the atoms. Most metals' empty p shells aren't projected on, so their neighbours' counts and shares take in part of that weight.", "The d shell of Sc is wide enough to take in part of the neighbours' states, so its weight in the filled states and at the Fermi level can be too high.", "The remaining notes are on the crystal's structure and ground state.", "r²SCAN puts the magnetic metals Cr, Fe and Co too low in energy beside many of their compounds, so one that has been made can seem unstable, most of all where that element is among its competing phases.", "r²SCAN can give a metal moments that are too large, or that the real one lacks, and can choose the wrong order."], "caution": "The crystal's structure or ground state is in some doubt; see the notes after the results.", "values": {"filled_shells": {"Sc 3d": {"electrons_per_atom": 1.8, "centre_eV": -1.95, "lower_mark_eV": -5.2, "upper_mark_eV": -0.4}, "Co 3d": {"electrons_per_atom": 7.9, "centre_eV": -2.07, "lower_mark_eV": -3.5, "upper_mark_eV": -0.8}, "Ga 4s": {"electrons_per_atom": 1.2, "centre_eV": -6.8, "lower_mark_eV": -9.0, "upper_mark_eV": -2.5}, "Ga 4p": {"electrons_per_atom": 2.6, "centre_eV": -2.88, "lower_mark_eV": -6.4, "upper_mark_eV": -0.7}}, "states_at_the_fermi_level_per_eV_per_atom": 0.46, "mean_states_per_eV_per_atom_in_ranges_from_the_fermi_level": {"−1.5 to 0 eV": 0.93, "−0.3 to 0 eV": 0.42, "0 to 0.3 eV": 0.52, "0 to 1.5 eV": 0.78}, "shares_at_the_fermi_level_percent": {"Sc 3d": 35, "Co 3d": 34, "Ga 4p": 20, "Ga 4s": 2, "the rest": 9}, "states_at_the_fermi_level_per_eV_per_atom_of_its_element": {"Sc 3d": 0.48, "Co 3d": 0.46, "Ga 4s": 0.026, "Ga 4p": 0.28}}, "structure": {"cell": {"a": 9.318, "b": 4.109, "c": 6.514, "beta": 130.32}, "sites": [["Sc", "4i", 0.0597, 0, 0.3121], ["Co", "4i", 0.355, 0, 0.3054], ["Ga", "4i", 0.324, 0, 0.8929]], "relaxed_in": "r²SCAN", "starting_structure": "a guess, made by putting other elements into another crystal's structure, and relaxing or resizing it with learned potentials"}, "ground_state": {"method": "r²SCAN", "program": "our DFT code", "energy_above_hull_meV_per_atom": 58, "magnetic_order": "antiferromagnetic"}, "notes_on_the_results": {"notes": ["Within 1.5 eV of the Fermi level the density of states, per eV and atom and averaged over about 0.1 eV, is highest (1.39) at −1.40 eV. Within 1.5 eV of the Fermi level it is lowest (0.40) at −0.15 eV.", "The remaining notes are on the crystal's structure and ground state.", "Another structure of this formula, one built by analogy with a form of YCoGa, in space group Pnma, lies 22 meV per atom below the crystal.", "Against the structure on which the magnetic orders were first compared, the lowest one's relaxation strains the crystal by up to 3.3% and shifts atoms by up to 0.09 Å."]}, "run_times": {"this_property": ["Our DFT code, r²SCAN single point with density of states (12 atoms, 400 k-points, 2,268-point k-mesh for the density of states, spin-polarised): 6.0 min on 16 vCPUs (Intel Xeon)."]}}